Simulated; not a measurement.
{"formula": "C21H24O11", "space_group": "P1", "property": "effective masses", "method": {"name": "r²SCAN+rVV10 without spin–orbit coupling or phonons, as the bare bands' conductivity masses, averaged over each edge's carriers at 300 K", "program": "The DFT code and BoltzTraP2 26.3.1"}, "notes": ["A carrier's mass is the harmonic mean over directions.", "The distance to the next band is the least at one k-point, among the states within 0.1 eV of the edge.", "A density-of-states mass gives the effective density of states at 300 K, and can lie under the conductivity mass where a band isn't parabolic.", "Values are capped at 50 mₑ. A heavier mass is only rough, and the interpolation's noise can make it far too light.", "Coordinates of k are in the reciprocal axes of the conventional cell.", "The remaining notes are on the crystal's structure and ground state.", "In a crystal of molecules, the gap in r²SCAN+rVV10 was typically 35 to 45% narrower than by G₀W₀ in our tests."], "values": {"electron_mass_mₑ": "over 50", "electron_masses_by_direction_mₑ": {"at 2° from a": 20, "at 12° from the normal to the ac plane": "over 50", "at 2° from the normal to the ab plane": "over 50"}, "electron_density_of_states_mass_mₑ": 13, "effective_density_of_conduction_states_at_300_K_per_cm3": 1.2e+21, "conduction_bottom_at": "zone-boundary point k = (0.5, 0, 0)", "distance_to_the_next_conduction_band_eV": 1.18, "hole_mass_mₑ": "over 50", "hole_masses_by_direction_mₑ": {"at 13° from the normal to the ac plane": "over 50", "at 23° from a": "over 50", "at 14° from [10−1]": "over 50"}, "hole_density_of_states_mass_mₑ": 23, "effective_density_of_valence_states_at_300_K_per_cm3": 2.8e+21, "valence_top_at": "zone-boundary point k = (0.5, 0, 0)", "distance_to_the_next_valence_band_eV": 0.06}, "structure": {"cell": {"a": 5.648, "b": 8.773, "c": 11.314, "alpha": 102.1, "beta": 92.63, "gamma": 104.29}, "sites": [["C", "1a", 0, 0, 0], ["C", "1a", -0.001, 0.5835, 0.4018], ["C", "1a", 0.023, 0.2454, 0.1638], ["C", "1a", 0.0678, 0.9201, 0.098], ["C", "1a", 0.0895, 0.2525, 0.6298], ["C", "1a", 0.1395, 0.6625, 0.026], ["C", "1a", 0.189, 0.6632, 0.5074], ["C", "1a", 0.2038, 0.0485, 0.208], ["C", "1a", 0.3364, 0.5794, 0.9969], ["C", "1a", 0.4554, 0.0442, 0.3786], ["C", "1a", 0.5093, 0.209, 0.434], ["C", "1a", 0.6052, 0.9487, 0.4048], ["C", "1a", 0.632, 0.3048, 0.818], ["C", "1a", 0.6492, 0.2578, 0.9363], ["C", "1a", 0.6922, 0.7416, 0.7068], ["C", "1a", 0.7163, 0.277, 0.5162], ["C", "1a", 0.8116, 0.0185, 0.4872], ["C", "1a", 0.8696, 0.183, 0.5435], ["C", "1a", 0.8732, 0.1302, 0.0494], ["C", "1a", 0.8982, 0.8596, 0.7917], ["C", "1a", 0.9009, 0.3712, 0.2244], ["H", "1a", 0.1642, 0.0528, 0.9606], ["H", "1a", 0.1502, 0.5947, 0.5781], ["H", "1a", 0.1927, 0.165, 0.6452], ["H", "1a", 0.1813, 0.7864, 0.5451], ["H", "1a", 0.2034, 0.3051, 0.1403], ["H", "1a", 0.2553, 0.4543, 0.9502], ["H", "1a", 0.3712, 0.6597, 0.482], ["H", "1a", 0.3772, 0.1199, 0.1849], ["H", "1a", 0.4676, 0.6422, 0.9441], ["H", "1a", 0.3889, 0.2808, 0.4126], ["H", "1a", 0.4396, 0.5816, 0.0817], ["H", "1a", 0.4848, 0.3633, 0.8119], ["H", "1a", 0.5319, 0.7906, 0.7098], ["H", "1a", 0.5623, 0.8224, 0.3586], ["H", "1a", 0.5928, 0.1944, 0.7462], ["H", "1a", 0.6384, 0.6285, 0.7366], ["H", "1a", 0.6886, 0.0753, 0.0701], ["H", "1a", 0.744, 0.7197, 0.6146], ["H", "1a", 0.7598, 0.4038, 0.5615], ["H", "1a", 0.7324, 0.3165, 0.26], ["H", "1a", 0.807, 0.3819, 0.8045], ["H", "1a", 0.8602, 0.4431, 0.1624], ["H", "1a", 0.9316, 0.9457, 0.5069], ["H", "1a", 0.9053, 0.8439, 0.1254], ["O", "1a", 0.053, 0.1505, 0.2495], ["O", "1a", 0.0756, 0.4721, 0.3239], ["O", "1a", 0.0933, 0.9289, 0.7642], ["O", "1a", 0.1597, 0.3942, 0.6839], ["O", "1a", 0.2318, 0.8252, 0.0541], ["O", "1a", 0.2518, 0.9684, 0.2975], ["O", "1a", 0.4982, 0.2541, 0.0089], ["O", "1a", 0.7988, 0.6087, 0.3883], ["O", "1a", 0.8333, 0.8804, 0.9067], ["O", "1a", 0.8561, 0.2102, 0.9523], ["O", "1a", 0.9246, 0.5976, 0.0277]], "relaxed_in": "r²SCAN+rVV10", "starting_structure": "a measured one from the Crystallography Open Database"}, "ground_state": {"method": "r²SCAN+rVV10", "program": "dft", "energy_above_hull_meV_per_atom": 222, "magnetic_order": "none"}, "notes_on_the_results": {"notes": ["Electrons, whose edge lies at the zone-boundary point k = (0.5, 0, 0): 20.5 mₑ at 2° from a, 180 at 12° from the normal to the ac plane and 500 at 2° from the normal to the ab plane, with a harmonic mean of 53. Their density-of-states mass, with all bands and valleys, is 13.0 mₑ. At the edge's own wavevector, the next band lies 1.20 eV higher. Among the states within 0.1 eV of the edge, that vertical distance falls to about 1.18 eV.", "Holes, whose edge lies at the zone-boundary point k = (0.5, 0, 0): 110 mₑ at 13° from the normal to the ac plane, 180 at 23° from a and 400 at 14° from [10−1], with a harmonic mean of 170. Their density-of-states mass, with all bands and valleys, is 23.0 mₑ. At the edge's own wavevector, the next band lies 0.11 eV lower. Among the states within 0.1 eV of the edge, that vertical distance falls to about 0.06 eV.", "The remaining notes are on the crystal's structure and ground state.", "Its volume ends 6% smaller than in the measured structure from which it began. The calculation leaves out thermal and zero-point expansion."], "on_the_method": {"known_error": "We have no test on crystals of molecules or on bands as narrow as its electrons' and holes', whose masses depend strongly on the functional, and whose real carriers often hop as small polarons."}}, "run_times": {"this_property": ["r²SCAN+rVV10 single point with band energies, 5 runs (56 atoms, 24 k-points): from 7 s (bands at 1 k-point) to 80 s (bands at 320 k-points) on 16 vCPUs, summing to 3.6 min.", "BoltzTraP2, band interpolation and Boltzmann transport (56 atoms, 5 bands, 61 irreducible k-points): 3 s on 4 vCPUs (AMD EPYC).", "Together these used 58 vCPU-minutes."]}}